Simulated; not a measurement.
{"formula": "CaMo2O7", "space_group": "P2_1", "property": "piezoelectric response", "method": {"name": "r²SCAN, from the Berry phases and stresses of strained cells, the Born charges and the vibrations at Γ, at 0 K", "program": "dft", "known_error": "In our tests of r²SCAN on three crystals like wurtzite, d₃₃ was 2 to 20% from the measured one, and a soft crystal's coefficients, or those whose electrons' and atoms' parts largely cancel, can be much further off."}, "notes": ["The coefficients are the independent ones of one domain, in Voigt's notation, with x along a and y in the plane of a and b. e is for a held strain, and d for a free crystal.", "The remaining notes are on the crystal's structure and ground state.", "In a wide-gap oxide of Ti, V, Nb, Ta, Mo or W, the gap in r²SCAN is typically 0 to 15% below the measured edge of absorption, by our tests."], "caution": "Some of these results are doubtful; see the notes after them.", "values": {"largest_longitudinal_e_C_per_m2": 0.17, "largest_longitudinal_d_pC_per_N": null, "largest_shear_d_pC_per_N": null, "size_of_hydrostatic_d_pC_per_N": null, "largest_longitudinal_g_mV_m_per_N": null, "largest_thickness_coupling_k2_percent": null, "largest_shear_thickness_coupling_k2_percent": null, "largest_clamped_film_e31f_C_per_m2": 0.19, "largest_harvesting_figure_GPa": 0.8, "e_C_per_m2": {"e14": -0.01, "e16": 0.15, "e21": 0.12, "e22": 0.04, "e23": 0.19, "e25": 0.0, "e34": 0.08, "e36": 0.02}, "d_pC_per_N": null, "elastic_constants_GPa": {"C11": 63.2, "C12": 12.2, "C13": 12.1, "C22": 52.1, "C23": -5.1, "C33": 60.3, "C44": 5.2, "C55": 10.1, "C66": 12.3, "C15": 8.3, "C25": 5.0, "C35": -3.8, "C46": 1.6}}, "structure": {"cell": {"a": 6.99, "b": 7.333, "c": 7.359, "beta": 100.93}, "sites": [["Ca", "2a", 0.1264, 0, 0.0391], ["Mo", "2a", 0.2429, 0.1082, 0.5648], ["Mo", "2a", 0.3541, 0.5095, 0.0878], ["O", "2a", 0.1019, 0.0457, 0.7267], ["O", "2a", 0.1699, 0.9959, 0.3533], ["O", "2a", 0.1865, 0.6843, 0.012], ["O", "2a", 0.2056, 0.3163, 0.0663], ["O", "2a", 0.2274, 0.3369, 0.5315], ["O", "2a", 0.4765, 0.9905, 0.0546], ["O", "2a", 0.4925, 0.548, 0.3247]], "relaxed_in": "r²SCAN", "starting_structure": "a calculated one from the Alexandria database"}, "ground_state": {"method": "r²SCAN", "program": "dft", "energy_above_hull_meV_per_atom": 98, "magnetic_order": "none"}, "notes_on_the_results": {"notes": ["Strain coefficients, for a free crystal, as calculated but too unsure to count: d₁₄ = −5.4, d₁₆ = 13.2, d₂₁ = 1.2, d₂₂ = 0.8, d₂₃ = 3.0, d₂₅ = 0.1, d₃₄ = 15.7 and d₃₆ = −0.1 pC/N.", "The longitudinal e is largest in size along (x, y, z) = (0.77, 0.61, 0.21), at +0.17 C/m². Of that, +0.03 comes from the electrons with the atoms held, and +0.14 from the atoms' shifts, to which the vibration at 107 cm⁻¹ (61% O, 21% Ca and 18% Mo, by kinetic energy) gives +0.10.", "The coupling k² of a plate's longitudinal thickness vibration is too unsure to count as a result, since a strain or a vibration is so soft that a small error in its stiffness would change it by more than a quarter. A shear thickness vibration's k² is too unsure to count as a result, since a small error in the forces would change it by more than a quarter.", "In a film that its substrate holds in the plane, the transverse coefficient e₃₁,f, which is the charge on its faces for a stretch in the plane, is up to 0.19 C/m² in size, with the film's normal along b. With that normal, e₃₁,f is +0.19 C/m² for a stretch along (x, y, z) = (−0.01, 0.00, 1.00), against +0.11 for one across that. Of the +0.19, +0.04 comes from the electrons with the atoms held, and +0.15 from the atoms' shifts, to which the vibration at 50 cm⁻¹ (52% O, 37% Mo and 11% Ca, by kinetic energy) gives +0.24. The harvesting figure e₃₁,f²/ε is up to 0.8 GPa, with the normal along b, where the film's relative permittivity is 5.0.", "The strain coefficients d are too unsure to count one by one, since together they would change by more than a quarter with C₁₁, C₂₂, … C₆₆ each 1 GPa stiffer and the vibrations stiffer by their likely error. Most of that change comes from the vibrations, the lowest of which is at 37 cm⁻¹. So stiffened, the largest longitudinal d would be 5.2 pC/N, a plate's largest voltage coefficient g would be 115 mV m/N and the largest shear coefficient would be 11.5 pC/N. The hydrostatic coefficient is too unsure to count as a result, since a small error in the forces would change it by more than a quarter. The least principal strain coefficient for a field along the polar axis is too unsure to count as a result, since a small error in the forces would change it by more than a quarter.", "Those oversensitive figures came out as follows: the longitudinal k² 1.6%, the shear k² 3.3%, the largest longitudinal d 7.9 pC/N, a plate's largest g 171.3 mV m/N, the largest shear coefficient 17.5 pC/N, the hydrostatic coefficient 4.9 pC/N and the least principal strain coefficient 0.8 pC/N."]}, "run_times": {"this_property": ["r²SCAN DFPT Γ-point phonons, permittivity and Born charges with their ground state (20 atoms, 24 k-points, further k-points of its own for the field's response): 52 s on 16 vCPUs (AMD EPYC).", "r²SCAN single point with Berry-phase polarisation, 5 runs (20 atoms, 4×4×4 k-mesh): 77 to 84 s each on 4 vCPUs (AMD EPYC), summing to 6.7 min.", "r²SCAN single point with Berry-phase polarisation, 4 runs (20 atoms, 4×4×4 k-mesh): 44 to 51 s each on 16 vCPUs (AMD EPYC), summing to 3.1 min.", "Together these used 90 vCPU-minutes."]}}